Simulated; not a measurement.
{"formula": "Mn3In2Cl8", "space_group": "C2/m", "property": "magnetic ground state among collinear orders", "method": {"name": "r²SCAN+U+rVV10 (U = 1.7 eV on Mn)", "program": "dft", "known_error": "On oxides and halides with a U in our tests, it told rightly whether a magnet has a net moment or is an antiferromagnet in 158 of 184, missed measured ordered moments by 0.3 μB on average, and gave an order to 10 of 11 that really have none. Its competing phases and elements may have used any of our builds. Put on one zero, their energies agreed within 0.13 meV per atom in nine of ten, but about one magnetic run in fifty ended in another state."}, "notes": ["The moments are spins alone, and a site's is that within a sphere whose radius is about 0.4 of its atom's shortest bond.", "A label such as Mn1 counts that element's sites, in the structure's order.", "In our tests on five chlorides and bromides, the gap in r²SCAN with a U was up to 1.5 eV too narrow."], "caution": "Some of these results are doubtful; see the notes after them.", "values": {"magnetic_order": "antiferromagnetic", "kind_of_order_is_decided_in_this_method": true, "net_moment_μB_per_formula_unit": 0.0, "site_moments_μB": {"Mn1": [4.47, -4.47], "Mn2": [4.48, -4.48], "Cl1": [0.07, -0.07], "Cl3": [0.05, -0.05]}, "list_of_orders": [{"order": "the ground state's order (spins opposed in all of the Mn2–Mn2 pairs at 3.62 Å, none of the Mn1–Mn2 pairs at 3.77 Å, none of the Mn2–Mn2 pairs at 3.85 Å and half of the Mn1–Mn2 pairs at 7.63 Å)", "energy_meV_per_magnetic_atom": -0.9}, {"order": "spins opposed in none of the Mn2–Mn2 pairs at 3.62 Å, none of the Mn1–Mn2 pairs at 3.77 Å, none of the Mn2–Mn2 pairs at 3.85 Å and all of the Mn1–Mn2 pairs at 7.63 Å", "energy_meV_per_magnetic_atom": -0.6}, {"order": "parallel spins", "energy_meV_per_magnetic_atom": 0}]}, "structure": {"cell": {"a": 15.397, "b": 7.456, "c": 6.481, "beta": 107.14}, "sites": [["Mn", "2a", 0, 0, 0], ["Mn", "4h", 0, 0.2587, 0.5], ["In", "4i", 0.2745, 0, 0.8404], ["Cl", "4i", 0.0953, 0, 0.3982], ["Cl", "4i", 0.3955, 0, 0.5558], ["Cl", "8j", 0.0935, 0.2376, 0.8908]], "relaxed_in": "r²SCAN+U+rVV10 (U = 1.7 eV on Mn)", "starting_structure": "a calculated one from the Alexandria database"}, "ground_state": {"method": "r²SCAN+U+rVV10", "program": "dft", "energy_above_hull_meV_per_atom": 38}, "notes_on_the_results": {"notes": ["By their coarse meshes of k-points, the list's energies can be several meV off.", "Spins are opposed in all of the Mn2–Mn2 pairs at 3.60 Å and in none of the Mn1–Mn2 pairs at 3.77 Å. The spins form (110) layers 1.7 to 3.2 Å apart, three up and three down.", "This is the lowest state found from 13 collinear starts. The list's distances and energies, per Mn, are from rougher runs with fewer k-points, on the structure relaxed from parallel spins. With the two compared states relaxed and with the full k-points, this state lies 1.0 meV per Mn below parallel spins. The list leaves out further states, from +0.9 up."]}}